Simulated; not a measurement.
{"formula": "TaMnFeGa", "space_group": "F-43m", "property": "relaxed structure and formation energy", "method": {"name": "r²SCAN", "program": "dft", "known_error": "On magnetic metals in our tests, it missed measured formation enthalpies by 0.08 eV per atom and volumes by 2% on average. Its competing phases and elements may have used any of our builds. Put on one zero, their energies agreed within 0.13 meV per atom in nine of ten, but about one magnetic run in fifty ended in another state."}, "notes": ["A learned potential took the relaxation's first steps, and DFT finished it. No distortion of lower symmetry was looked for, except any that an order of spins or orbitals brings, so the crystal may be unstable against one.", "The values with spin–orbit coupling rest on a further run, with no atom moved and the spins started along c. All the others leave it out.", "The hull is built from a list of measured and predicted phases of these elements, in the same method. Most of those were relaxed by a learned potential and then loosely by DFT, which in a few left the potential's cell as it was.", "In our tests the cohesive energies of 22 transition metals missed by 0.4 eV per atom on average, and a compound carries its elements' errors in proportion.", "The states at the Fermi level are averaged over about 0.1 eV.", "Our list of phases has no other structure of this formula, so none was compared.", "r²SCAN puts the magnetic metals Cr, Fe and Co too low in energy beside many of their compounds, so one that has been made can seem unstable, most of all where that element is among its competing phases. In our tests, the formation energies of CoSb, Co₂P, Zr₂Co, HfCo₂, FeGe, FeSi and Cr₃Si lay about 0.1 to 0.2 eV per atom above measured ones, but those of Pt's alloys with Cr or Fe (CrPt₃, FePt, FePt₃ and Fe₃Pt) lay about as far below.", "r²SCAN can give a metal moments that are too large, or that the real one lacks, and can choose the wrong order."], "values": {"formation_energy_eV_per_atom": -0.116, "energy_above_hull_meV_per_atom": 107, "cohesive_energy_eV_per_atom": 4.79, "band_gap_eV": 0.0, "states_at_fermi_level_per_eV_per_atom": 0.3, "unenhanced_sommerfeld_coefficient_mJ_per_K2_per_mol_of_atoms": 0.7, "density_g_per_cm3": 10.58, "volume_Å3_per_atom": 14.19, "magnetic_order": "ferrimagnetic", "kind_of_order_is_decided_in_this_method": true, "net_moment_μB_per_formula_unit": 4.96, "formation_energy_with_spin_orbit_eV_per_atom": -0.116, "band_gap_with_spin_orbit_eV": 0.0, "states_at_fermi_level_with_spin_orbit_per_eV_per_atom": 0.32, "dimensions_of_bonding": 3, "is_polar": false, "nearest_neighbours_Å": {"Mn–Ga": 2.64, "Ta–Fe": 2.64, "Ta–Mn": 2.64}, "neighbours": {"Ta": "4 Mn at 2.64 Å, 4 Fe at 2.64 Å and 6 Ga at 3.05 Å", "Mn": "4 Ga at 2.64 Å, 4 Ta at 2.64 Å and 6 Fe at 3.05 Å", "Fe": "4 Ta at 2.64 Å, 4 Ga at 2.64 Å and 6 Mn at 3.05 Å", "Ga": "4 Mn at 2.64 Å, 4 Fe at 2.64 Å and 6 Ta at 3.05 Å"}, "lowest_mixture_of_other_formulas": [{"formula": "Ta2Fe3Ga", "space_group": "P6_3/mmc", "share_of_atoms": 0.5, "formation_energy_eV_per_atom": -0.21, "structure_is_from": "Alexandria"}, {"formula": "Mn3Ga", "space_group": "I4/mmm", "share_of_atoms": 0.278, "formation_energy_eV_per_atom": -0.172, "structure_is_from": "the Materials Project"}, {"formula": "Ta3Ga2", "space_group": "P4/mbm", "share_of_atoms": 0.139, "formation_energy_eV_per_atom": -0.364, "structure_is_from": "the Materials Project"}, {"formula": "MnGa", "space_group": "P4/mmm", "share_of_atoms": 0.083, "formation_energy_eV_per_atom": -0.236, "structure_is_from": "the Materials Project"}], "energy_above_that_mixture_meV_per_atom": 107}, "structure": {"cell": {"a": 6.1}, "sites": [["Ta", "4a", 0, 0, 0], ["Mn", "4c", 0.25, 0.25, 0.25], ["Fe", "4d", 0.75, 0.75, 0.75], ["Ga", "4b", 0.5, 0.5, 0.5]], "relaxed_in": "r²SCAN", "before_relaxation": {"source": "a calculated one from the Open Quantum Materials Database", "space_group": "F-43m", "cell": {"a": 5.947}, "sites": [["Ta", "4a", 0, 0, 0], ["Mn", "4c", 0.25, 0.25, 0.25], ["Fe", "4d", 0.75, 0.75, 0.75], ["Ga", "4b", 0.5, 0.5, 0.5]]}}, "notes_on_the_results": {"notes": ["The formation energy is relative to bcc Ta, antiferromagnetic δ-Mn (lower in r²SCAN than its usual form), ferromagnetic bcc Fe and α-Ga.", "Its electrons could fill whole bands, but these overlap the next by at least 0.98 eV."]}, "run_times": {"relaxation_and_ground_state": ["The learned potential PET-OMat, first guess at the structure, which DFT may not use (4 atoms): 10 s on 4 vCPUs (Intel Xeon).", "r²SCAN single point, 2 runs (4 atoms, spin-polarised): 8 s (6×6×6 k-mesh) and 11 s (9×9×9 k-mesh, light settings) on 4 vCPUs (AMD EPYC).", "r²SCAN relaxation (4 atoms, 9×9×9 k-mesh, spin-polarised, 4 steps): 12 s on 4 vCPUs (AMD EPYC).", "r²SCAN relaxation, 3 runs (spin-polarised): from 13 s (4 atoms, 16×16×16 k-mesh, 4 steps) to 33 s (16 atoms, 200 k-points, 5 steps) on 16 vCPUs (AMD EPYC), summing to 66 s.", "r²SCAN single point, 8 runs (spin-polarised): from 7 s (4 atoms, 9×9×9 k-mesh, light settings) to 23 s (8 atoms, 512 k-points, light settings) on 4 vCPUs (AMD EPYC), summing to 2.0 min.", "r²SCAN single point, 4 runs (16 atoms, spin-polarised): from 15 s (256 k-points, light settings) to 29 s (392 k-points) on 16 vCPUs (AMD EPYC), summing to 82 s.", "r²SCAN single point with band energies, 2 runs (4 atoms, 16×16×16 k-mesh, spin-polarised): 23 s (bands at 26 k-points) and 34 s (bands at 132 k-points) on 4 vCPUs (AMD EPYC).", "r²SCAN single point with density of states (4 atoms, 13×13×13 k-mesh, spin-polarised): 14 s on 4 vCPUs (AMD EPYC).", "r²SCAN+SOC single point with density of states (4 atoms, 13×13×13 k-mesh): 24 s on 16 vCPUs (AMD EPYC).", "Together these used 61 vCPU-minutes."]}}